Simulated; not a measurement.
{"property": "segregation of a dopant, solute or vacancy to a planar fault", "host": "Au", "host_structure": "fcc", "fault": "coherent twin boundary on (1 1 1)", "guest": "Ge on a site of Au", "series": ["Guests on sites of Au at the coherent twin boundary on (1 1 1) in fcc Au"], "definition": "A segregation energy is that of the cell with the guest at a site, less that with it at the reference, 7.2 Å from the fault's middle. A negative one means that the fault binds the guest.", "method": "r²SCAN, with plane waves and PAW, in a fixed periodic cell of 168 sites, in which the faults lie 17 Å apart and the guest 10.1 Å from its images. The learned potential PET-MAD, which knows no charge, relaxed 12 starts, with the guest or its neighbours pushed off each site. r²SCAN relaxed every atom, from each ideal site, keeping each start's symmetry. The plane waves faded out smoothly about a cutoff of 420 eV, with Gaussian smearing of 0.2 eV, and energies are taken to zero width. It was relaxed on 4×4×1 k-points, and its energy is on 6×6×2. The DFT code's search for lower electronic states ran on each final structure, on the coarser mesh, and included magnetic ones. PBEsol and RPBE repeated the main sites as single points on r²SCAN's structures, at 330 and 330 eV. The structures were scaled by 0.990 for PBEsol and 1.018 for RPBE, which brings the pure host to that functional's own volume. There is no spin–orbit coupling, and no vibration or temperature. Neighbours are listed out to 3.56 Å, or to 1.22 times the nearest one's distance if that is more.", "known_errors": "No segregation energy has been checked directly. The changes that they imply in an intrinsic fault's energy missed their check against four measured alloys of Cu and Ag, with 5 to 10% of solute: all fell, as measured, but the median error was 75% (8 mJ/m²), and the three of Cu fell too far. Wider or longer cells, or denser k-meshes, moved the energies of ten substitutional solutes in nonmagnetic elemental metals by 0.005 eV (5%) on average, and at most by 0.02. Larger cells weren't tried in compounds. A search with three times the starts and no symmetry changed one of 13 cases drawn at random, none of them an interstitial, by over 0.01 eV. That was Ni in TiN, by 0.06, which can leave its site in several directions. A metal's expansion is an estimate, corrected by the finer mesh's stress and a guessed stiffness, and can differ by 0.05 Å from its relaxed structure's.", "segregation_energy_on_the_site_nearest_the_fault's_middle_eV": {"r2SCAN": -0.026, "PBEsol": -0.041, "RPBE": -0.021}, "agreement": "The methods agree on the sign. They span 0.02, or 68% of their mean size.", "sites": [{"height_ang": 0.0, "segregation_energy_eV": {"r2SCAN": -0.026, "PBEsol": -0.041, "RPBE": -0.021}, "r2SCAN": {"without_the_guest": {"stacking": "hexagonal", "neighbours_ang": "6 Au at 2.916, 6 Au at 2.927", "bader_charge_e": 0.0}, "neighbours_ang": "12 Au at 2.917", "move_off_the_site_ang": 0.0, "bader_charge_e": 0.49, "segregation_on_the_coarser_mesh_eV": -0.03}}, {"height_ang": -2.39, "segregation_energy_eV": {"r2SCAN": -0.017, "PBEsol": -0.033, "RPBE": -0.013}, "r2SCAN": {"without_the_guest": {"stacking": "cubic", "neighbours_ang": "9 Au at 2.916, 3 Au at 2.927", "bader_charge_e": 0.0}, "neighbours_ang": "6 Au at 2.910, 3 Au at 2.915, 3 Au at 2.928", "move_off_the_site_ang": 0.02, "bader_charge_e": 0.5, "segregation_on_the_coarser_mesh_eV": -0.013}}, {"height_ang": -4.78, "segregation_energy_eV": {"r2SCAN": -0.002}, "r2SCAN": {"without_the_guest": {"stacking": "cubic", "neighbours_ang": "12 Au at 2.917", "bader_charge_e": 0.0}, "neighbours_ang": "9 Au at 2.911, 3 Au at 2.921", "move_off_the_site_ang": 0.01, "bader_charge_e": 0.5, "segregation_on_the_coarser_mesh_eV": -0.002}}, {"height_ang": -7.16, "role": "the reference", "stands_at_eV": 0.0, "r2SCAN": {"without_the_guest": {"stacking": "cubic", "neighbours_ang": "12 Au at 2.917", "bader_charge_e": 0.0}, "neighbours_ang": "6 Au at 2.910, 6 Au at 2.916", "move_off_the_site_ang": 0.0, "bader_charge_e": 0.5}}], "change_in_the_fault's_energy_for_each_percent_of_those_sites_mJ_per_m2": {"about": "It's an estimate for dilute guests spread at random, with no segregation. One part sums the energies on the 3 atomic planes of Au nearest the fault, and is uncertain by about 0.3, from the reference alone. The other is from the clean fault's energies in the DFT code under biaxial strains of ±2%, as each per cent changes the lattice by +0.015%, taken as alike along all axes.", "r2SCAN": -1.2, "its_parts": {"from_the_sites": -1.3, "from_the_lattice": 0.1}}, "relaxation_volume_at_the_reference_from_the_cell's_pressure_r2SCAN_ang3": 0.8, "clean_fault_r2SCAN": {"energy_mJ_per_m2": 15.0, "expansion_along_the_normal_ang": 0.02, "volume_for_each_site_ang3": 17.57}, "perfect_crystal_r2SCAN": {"space_group": "Fm-3m (225)", "unstrained_cell_to_which_the_indices_refer": {"a_ang": 4.124, "b_ang": 4.124, "c_ang": 4.124, "alpha": 90.0, "beta": 90.0, "gamma": 90.0}, "bulk_modulus_at_fixed_shape_and_sites_GPa": 154}, "structures_r2SCAN": {"about": "The atoms are those nearest the guest, in Å from it, with z along the fault's normal.", "cell_ang": [[8.749, -5.051, 0.0], [0.0, 10.103, 0.0], [0.0, 0.0, 33.4]], "at_a_height_of_0.0_ang": ["Ge 0.000 0.000 0.000", "Au 1.460 2.524 0.000", "Au 2.916 0.003 0.000", "Au -1.456 -2.527 0.000", "Au 1.456 -2.527 0.000", "Au -2.916 0.003 0.000", "Au -1.460 2.524 0.000", "Au 1.455 0.840 -2.384", "Au 1.455 0.840 2.384", "Au 0.000 -1.681 -2.384", "Au 0.000 -1.681 2.384", "Au -1.455 0.840 -2.384", "Au -1.455 0.840 2.384", "Au -2.914 -1.682 -2.394", "Au -2.914 -1.682 2.394", "Au 2.914 -1.682 -2.394", "Au 2.914 -1.682 2.394", "Au 0.000 3.365 -2.394", "Au 0.000 3.365 2.394", "Au -4.372 -2.524 0.000", "Au 0.000 5.049 0.000", "Au 4.372 -2.524 0.000", "Au -1.457 -0.841 -4.775", "Au -1.457 -0.841 4.775", "Au 1.457 -0.841 -4.775", "Au 1.457 -0.841 4.775", "Au 1.457 -4.213 -2.399", "Au 1.457 -4.213 2.399", "Au -2.921 3.368 -2.399", "Au -2.921 3.368 2.399"], "at_the_reference": ["Ge 0.000 0.000 0.000", "Au 1.455 2.520 -0.002", "Au 2.910 0.000 -0.002", "Au -1.455 -2.520 -0.002", "Au 1.455 -2.520 -0.002", "Au -2.910 0.000 -0.002", "Au -1.455 2.520 -0.002", "Au -1.456 -0.841 2.382", "Au 1.456 -0.841 2.382", "Au 0.000 1.681 2.382", "Au 1.456 0.840 -2.386", "Au 0.000 -1.681 -2.386", "Au -1.456 0.840 -2.386", "Au 2.917 1.684 2.386", "Au 0.000 -3.368 2.386", "Au -2.917 1.684 2.386", "Au -2.917 -1.684 -2.389", "Au 2.917 -1.684 -2.389", "Au 0.000 3.368 -2.389", "Au 4.375 2.526 -0.002", "Au 0.000 -5.051 -0.002", "Au -4.375 2.526 -0.002", "Au 2.918 -3.367 2.382", "Au -1.457 4.211 2.382", "Au 1.457 -4.210 -2.387", "Au -2.918 3.367 -2.387", "Au 1.457 0.841 4.768", "Au 0.000 -1.683 4.768", "Au -1.457 0.841 4.768", "Au -1.457 -0.841 -4.772"]}, "run_times": ["r²SCAN relaxation of the perfect crystal, in the DFT code (1 atoms): 12 s on 8 vCPUs (AMD EPYC).", "r²SCAN relaxation of a fault, with single points of it and of the perfect crystal, in the DFT code, in which at least one calculation stopped for want of memory (14 atoms): 429 s on 16 vCPUs (AMD EPYC).", "a search of a guest's sites and forms on the learned potential PET-MAD (168 atoms): 32 s on 16 vCPUs (Intel Xeon).", "r²SCAN runs of the wide cell without a guest, in the DFT code, 2 runs (168 atoms): 74 to 431 s each on 16 vCPUs (AMD EPYC).", "r²SCAN relaxation and single point of a guest at one site, in the DFT code, 4 runs (168 atoms): 1,775 to 2,262 s each on 16 vCPUs (AMD EPYC).", "PBEsol search for the perfect crystal's volume, in the DFT code (1 atoms): 5 s on 8 vCPUs (AMD EPYC).", "PBEsol single points on r²SCAN's structures, in the DFT code, 3 runs (168 atoms): 538 to 623 s each on 16 vCPUs (AMD EPYC).", "RPBE search for the perfect crystal's volume, in the DFT code (1 atoms): 5 s on 8 vCPUs (AMD EPYC).", "RPBE single points on r²SCAN's structures, in the DFT code, 3 runs (168 atoms): 608 to 656 s each on 16 vCPUs (AMD EPYC)."]}